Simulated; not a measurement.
{"formula": "C32H24N2O2", "space_group": "C2", "property": "effective masses", "method": {"name": "r²SCAN+rVV10 without spin–orbit coupling or phonons, as the bare bands' conductivity masses, averaged over each edge's carriers at 300 K", "program": "The DFT code and BoltzTraP2 26.3.1"}, "notes": ["A carrier's mass is the harmonic mean over directions.", "The distance to the next band is the least at one k-point, among the states within 0.1 eV of the edge.", "A density-of-states mass gives the effective density of states at 300 K, and can lie under the conductivity mass where a band isn't parabolic.", "Values are capped at 50 mₑ. A heavier mass is only rough, and the interpolation's noise can make it far too light.", "Coordinates of k are in the reciprocal axes of the conventional cell.", "The remaining notes are on the crystal's structure and ground state.", "In a crystal of molecules, the gap in r²SCAN+rVV10 was typically 35 to 45% narrower than by G₀W₀ in our tests."], "values": {"electron_mass_mₑ": 7.9, "electron_masses_by_direction_mₑ": {"along b": 3.4, "at 11° from the normal to the ab plane": 12, "at 11° from a": "over 50"}, "electron_density_of_states_mass_mₑ": 6.2, "effective_density_of_conduction_states_at_300_K_per_cm3": 3.9e+20, "conduction_bottom_at": "zone-boundary point k = (1, 0, 0)", "distance_to_the_next_conduction_band_eV": 0.29, "hole_mass_mₑ": 6.7, "hole_masses_by_direction_mₑ": {"at 4° from the normal to the ab plane": 3.8, "along b": 7.1, "at 4° from a": 22}, "hole_density_of_states_mass_mₑ": 6.0, "effective_density_of_valence_states_at_300_K_per_cm3": 3.7e+20, "valence_top_at": "zone-boundary point k = (1, 0, 0)", "distance_to_the_next_valence_band_eV": 0.02}, "structure": {"cell": {"a": 20.55, "b": 4.755, "c": 14.272, "beta": 123.76}, "sites": [["C", "4c", 0.0162, 0.011, 0.4629], ["C", "4c", 0.0293, 0.9007, 0.2604], ["C", "4c", 0.0297, 0.1494, 0.6449], ["C", "4c", 0.0701, 0.2805, 0.8191], ["C", "4c", 0.0841, 0.3016, 0.9264], ["C", "4c", 0.0851, 0.359, 0.6747], ["C", "4c", 0.1019, 0.0288, 0.2762], ["C", "4c", 0.1106, 0.4486, 0.7845], ["C", "4c", 0.1285, 0.93, 0.2114], ["C", "4c", 0.1382, 0.5, 0.9983], ["C", "4c", 0.1448, 0.2348, 0.3574], ["C", "4c", 0.1632, 0.6546, 0.8586], ["C", "4c", 0.1763, 0.6775, 0.9642], ["C", "4c", 0.1978, 0.0312, 0.2286], ["C", "4c", 0.2138, 0.3381, 0.3739], ["C", "4c", 0.2407, 0.2357, 0.31], ["H", "4c", 0.0055, 0.7982, 0.8218], ["H", "4c", 0.0454, 0.7414, 0.3246], ["H", "4c", 0.0545, 0.1677, 0.953], ["H", "4c", 0.1025, 0.4421, 0.6213], ["H", "4c", 0.0949, 0.7694, 0.1483], ["H", "4c", 0.1249, 0.3131, 0.4088], ["H", "4c", 0.152, 0.5175, 0.0832], ["H", "4c", 0.1931, 0.7927, 0.8337], ["H", "4c", 0.2174, 0.8334, 0.0222], ["H", "4c", 0.205, 0.816, 0.6751], ["H", "4c", 0.2183, 0.9511, 0.1782], ["H", "4c", 0.2469, 0.4978, 0.4373], ["O", "4c", 0.0758, 0.8728, 0.4968], ["N", "4c", 0.0204, 0.1052, 0.7327]], "relaxed_in": "r²SCAN+rVV10", "starting_structure": "a measured one from the Crystallography Open Database"}, "ground_state": {"method": "r²SCAN+rVV10", "program": "dft", "energy_above_hull_meV_per_atom": 196, "magnetic_order": "none"}, "notes_on_the_results": {"notes": ["Electrons, whose edge lies at the zone-boundary point k = (1, 0, 0): 3.38 mₑ along b, 12.2 at 11° from the normal to the ab plane and 1900 at 11° from a, with a harmonic mean of 7.92. Their density-of-states mass, with all bands and valleys, is 6.25 mₑ. At the edge's own wavevector, the next band lies 0.36 eV higher. Among the states within 0.1 eV of the edge, that vertical distance falls to about 0.29 eV.", "The remaining notes are on the crystal's structure and ground state.", "Its volume ends 6% smaller than in the measured structure from which it began. The calculation leaves out thermal and zero-point expansion."], "on_the_method": {"known_error": "We have no test on crystals of molecules or on bands as narrow as its electrons' and holes', whose masses depend strongly on the functional, and whose real carriers often hop as small polarons."}}, "run_times": {"this_property": ["r²SCAN+rVV10 single point with band energies, 6 runs (60 atoms, 24 k-points): from 11 s (bands at 1 k-point) to 90 s (bands at 320 k-points) on 16 vCPUs (AMD EPYC), summing to 4.5 min.", "BoltzTraP2, band interpolation and Boltzmann transport (60 atoms, 6 bands, 140 irreducible k-points): 3 s on 4 vCPUs (AMD EPYC).", "Together these used 73 vCPU-minutes."]}}